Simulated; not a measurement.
{"formula": "CaAg2SnS4", "space_group": "I-42m", "property": "band gap", "method": {"name": "HSE06, without phonons or spin–orbit coupling, but for the values that name the coupling", "program": "dft", "known_error": "In our tests on 80 compounds of Cu or Ag, HSE06 missed the measured gap by 0.35 eV on average, and was usually too narrow."}, "notes": ["The change that spin–orbit coupling makes to the gap is from HSE06 made self-consistent with it.", "Coordinates of k are in the reciprocal axes of the conventional cell."], "values": {"band_gap_eV": 2.1, "gap_type": "direct", "valence_top_at": "Γ", "conduction_bottom_at": "Γ", "least_direct_gap_eV": 2.1, "band_gap_with_spin_orbit_eV": 2.09, "least_direct_gap_with_spin_orbit_eV": 2.09}, "structure": {"cell": {"a": 6.18, "c": 10.523}, "sites": [["Ag", "4d", 0, 0.5, 0.25], ["Ca", "2a", 0, 0, 0], ["Sn", "2b", 0, 0, 0.5], ["S", "8i", 0.2267, 0.2267, 0.3711]], "relaxed_in": "r²SCAN+rVV10", "starting_structure": "a calculated one, made by putting other elements into a structure from the Materials Project or the Crystallography Open Database and relaxing it with the learned potential PET-OMat"}, "ground_state": {"method": "r²SCAN+rVV10", "program": "dft", "energy_above_hull_meV_per_atom": 80, "band_gap_eV": 1.37, "band_gap_with_spin_orbit_eV": 1.36, "magnetic_order": "none"}, "notes_on_the_results": {"notes": ["The valence bands are as high at the zone-boundary point k = (0.5, 0.5, 0), to within 0.01 eV."]}, "run_times": {"this_property": ["HSE06 single point with band energies (8 atoms, 75 k-points, bands at 4 k-points): 25 s on 16 vCPUs (Intel Xeon).", "HSE06 single point (8 atoms, 16 k-points): 7 s on 16 vCPUs (AMD EPYC).", "HSE06+SOC single point (8 atoms, 16 k-points): 28 s on 16 vCPUs (AMD EPYC).", "Together these used 16 vCPU-minutes."]}}